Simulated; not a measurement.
{"formula": "BaBe(PO4)F", "space_group": "Cc", "property": "quasiparticle band gap", "method": {"name": "G₀W₀ from r²SCAN, without phonons or spin–orbit coupling, but for the values that name the coupling", "program": "dft", "known_error": "In our tests on 11 crystals to which it gave over 7 eV, G₀W₀ from r²SCAN missed the measured band gap by 0.45 eV on average and by up to 0.9, and was too wide in all five oxides and too narrow in three of four fluorides."}, "notes": ["For the gap with spin–orbit coupling, each band edge is moved as the coupling moves it in r²SCAN.", "Excitons absorb light below this gap: by some tens of meV in a covalent semiconductor, by up to several tenths of an eV in an oxide, and by 1 to 4 eV where molecular ions or separate groups, such as NO₂⁻ or VO₄³⁻, hold them.", "The DFT code gives the quasiparticle levels, and our own scripts extrapolate them in plane waves and k-points and interpolate them onto a denser mesh of k-points.", "Coordinates of k are in the reciprocal axes of the conventional cell."], "caution": "Some of these results are doubtful; see the notes after them.", "structure": {"cell": {"a": 6.888, "b": 6.891, "c": 9.053, "beta": 111.98}, "sites": [["Ba", "4a", 0, 0.1255, 0], ["Be", "4a", 0.0933, 0.3831, 0.6643], ["P", "4a", 0.4303, 0.1362, 0.8349], ["O", "4a", 0.0075, 0.4354, 0.8029], ["O", "4a", 0.0871, 0.2067, 0.3406], ["O", "4a", 0.2148, 0.1767, 0.7023], ["O", "4a", 0.3985, 0.1256, 0.9951], ["F", "4a", 0.2468, 0.4558, 0.153]], "relaxed_in": "r²SCAN", "starting_structure": "a measured one from the Crystallography Open Database"}, "values": {"band_gap_eV": 9.67, "gap_type": "indirect", "valence_top_at": "zone-boundary point k = (0.5, 0.5, −0.5)", "conduction_bottom_at": "Γ", "least_direct_gap_eV": 9.92, "least_direct_gap_at": "Γ", "numerical_error_eV": 0.1, "quasiparticle_weight_at_valence_top": 0.81, "quasiparticle_weight_at_conduction_bottom": 0.87, "gap_between_the_same_states_in_r²SCAN_eV": 7.08, "gap_between_the_same_states_with_bare_exchange_eV": 16.9, "band_gap_with_spin_orbit_eV": 9.68, "least_direct_gap_with_spin_orbit_eV": 9.92}, "ground_state": {"method": "r²SCAN", "program": "dft", "energy_above_hull_meV_per_atom": 0, "band_gap_eV": 7.08, "magnetic_order": "none"}, "notes_on_the_results": {"notes": ["In r²SCAN the valence-band top is at a point near k = (0.39, 0.47, 0.09), where G₀W₀'s band is too near its own top to tell which is higher.", "On 32 k-points, with the screening and the empty bands cut off at 100 eV, G₀W₀'s gap is an unconverged 9.10 eV. Extrapolating the mesh, from 16 and 32 points, changes that by −0.01 eV. Extrapolating the basis, by runs with harder PAW files and cutoffs of up to 260 eV on a coarser mesh, and by a remainder that is fitted to higher cutoffs in small cells, changes it by +0.58 eV. The numerical error is about ±0.10 eV, mostly from the basis.", "Leaving out phonons usually makes so wide a gap wider than the real one, but G₀W₀ itself can fall short here, and the two errors then partly cancel: against measured gaps with the phonons' narrowing removed, G₀W₀ from r²SCAN was 0.3 eV too narrow in MgO and 0.9 in LiF.", "Spin–orbit coupling changes r²SCAN's gap by under 0.02 eV.", "The remaining notes are on the crystal's structure and ground state.", "The crystal's relaxation began in space group P1 with 16 atoms in the primitive cell, and ended within 0.03 Å of the higher symmetry of space group Cc."]}, "run_times": {"this_property": ["G₀W₀@r²SCAN quasiparticle energies with their ground state, 4 runs (16 atoms): from 14 s (4 k-points, 500 bands, 100 eV screening cutoff) to 44 s (4 k-points, 1,009 bands, 165 eV screening cutoff) on 4 vCPUs (AMD EPYC), summing to 1.9 min.", "G₀W₀@r²SCAN quasiparticle energies with their ground state, 2 runs (16 atoms): 24 s (32 k-points, 500 bands, 100 eV screening cutoff) and 47 s (4 k-points, 1,947 bands, 260 eV screening cutoff) on 16 vCPUs (AMD EPYC).", "r²SCAN single point with band energies, 2 runs (16 atoms, 48 k-points): 14 s (bands at 2 k-points) and 20 s (bands at 12 k-points) on 4 vCPUs (Intel Xeon 6975P-C).", "r²SCAN+SOC single point with band energies (16 atoms, 48 k-points, with a search for the band edges over many further k-points): 3 s on one H100 GPU.", "Together these used 29 vCPU-minutes and 3 s of an H100."]}}